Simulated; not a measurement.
{"material": "amorphous SiO₂/largely crystalline HfO₂ with an oxide layer of 75% Sn and 25% Tc", "family": "dipole layers between amorphous silica and largely crystalline hafnia", "design": {"dopant": "Tc", "codopant": "Sn", "share": 75}, "added_cations_1e14_per_cm2": {"Sn": 5.44, "Tc": 1.81}, "method": "Learned potentials made this structure. NEP89 quenched the two films, and PET-MAD relaxed them, and then, with every mass set to 25 u, melted the middle of the stack at 5000 K, held it at 3200 K for 4.5 ps, cooled it to 1400 K in 9 ps and then to 100 K, and relaxed it. r²SCAN at 500 eV (PAW, Γ point, dipole correction) then relaxed it for up to 12 steps, towards 0.12 eV/Å. Atoms tagged 0 stayed where the potentials put them, and those tagged 2 moved as one body. The undoped stacks' and crystalline oxides' values were calculated beforehand in the DFT code, with the same PAW files. A threshold shift is the vacuum step of a blank, which is the same stack with a layer of HfO₂, less this stack's. In trials with Tc alone, no chain of bonds joined the silica to the hafnia in 8 of 11 cells. The shift of such a cell is that of two separate faces with the oxide between them, and not of a bonded gate stack.", "check_against_measurements": "This method missed its check: for six elements, differences between mean shifts were 0.32 V off, where 0.25 was allowed and predicting no change gives 0.44. That supports a large change's direction, and not its size. The other quantities are unchecked. No measured shift was compared for Sn. No measured shift was compared for Tc.", "limits": "There is no silicon channel, gate metal or fixed charge, and the layer was put at the interface by hand. The potentials have no explicit long-range electrostatics. PET-MAD's energies favour large dipoles more than r²SCAN's do, so it probably exaggerates differences between layers. The slab's free faces can set its gap. The melt's height is fixed by an assumed volume for each oxide, which the added thickness mostly repeats.", "note": "This is one small glass. Its step scatters from glass to glass by 0.6 to 1.2 V, depending on the layer, so only the mean of many is a prediction. A state's shares are as the DFT code divides it among the atoms, and another division would give other shares.", "zero_of_the_shifts": "The blank only adds HfO₂ to HfO₂, which should shift nothing, yet its vacuum step lies 0.26 ± 0.05 V from that of the stack with no layer, for an unknown cause. So the zero of these shifts is unsure by about that much, and those from the blank were mostly more negative than the measured ones.", "threshold_shift_of_all_cells_V": {"mean": 0.016, "standard_error": 0.079, "cells": 110, "mean_from_the_stack_with_no_layer": 0.303}, "r2SCAN": {"vacuum_step_hafnia_less_silica_eV": -0.646, "slab_gap_eV": 1.216, "highest_filled_state_shares": {"O": 0.96, "Si": 0.0, "Hf": 0.04, "Tc": 0.0, "Sn": 0.0}, "lowest_empty_state_shares": {"O": 0.5, "Si": 0.0, "Hf": 0.01, "Tc": 0.48, "Sn": 0.01}, "threshold_shift_V": -0.972, "largest_force_left_eV_per_angstrom": 0.101, "dopants": {"Sn": {"effective_coordination_number": 4.79, "oxygen_bond_angstrom": 2.014, "share_of_its_oxygens_on_Si": 0.46, "share_of_its_oxygens_on_Hf": 0.5}, "Tc": {"effective_coordination_number": 4.12, "oxygen_bond_angstrom": 1.739, "share_of_its_oxygens_on_Si": 0.11, "share_of_its_oxygens_on_Hf": 0.44}}, "Si_O_Si_bridges": 39, "oxygens_on_one_Si": 18, "O_O_bonds": 0}, "structure_from_the_learned_potentials": {"cell_angstrom": [10.5, 10.5, 30.0], "elements": "O O O O O O Si Si O Si Si O Si Si O O O Si O O O O O Si O Si O O O O O O Si O O Si Si Si O Si O O O O Si O O O Si O O Si Si Si O Si O O O Si O Si O O O Si O O O Si O O O Hf O Hf O O Hf O O O O O Hf Hf O O O O O O Hf O Hf O O O O Hf O O O O O O Hf Hf Hf Hf O O Hf O O O Hf Hf O O O Hf O O O Hf Hf Hf O Hf O O O Hf Hf O O Hf O O O O O Hf Tc O O O O O O Sn O Sn Sn Sn O O O O O O O O Sn O Tc O O Sn O", "tags": "010010110101110000001111100001100101110110010101000011100010001111111111211221122212122212112112111122211112121122222122212122222121121112112111111111111111111111111111111", "positions_angstrom": [[6.141, 8.973, 7.334], [1.27, 7.854, 9.935], [9.391, 1.949, 9.094], [10.166, 5.298, 6.288], [7.767, 8.79, 11.708], [6.963, 2.756, 8.446], [8.294, 3.198, 9.256], [7.91, 7.798, 16.335], [1.742, 6.793, 5.516], [4.445, 10.381, 10.378], [8.683, 5.002, 6.894], [8.628, 0.566, 11.118], [9.268, 4.515, 13.034], [6.136, 3.702, 11.444], [5.403, 3.307, 6.489], [3.148, 7.397, 7.693], [1.824, 9.548, 8.017], [3.17, 6.574, 6.288], [3.683, 3.306, 8.466], [4.172, 9.455, 9.083], [6.918, 2.496, 20.784], [6.093, 3.453, 13.039], [6.0, 0.182, 10.714], [3.498, 2.711, 9.948], [3.607, 1.593, 14.343], [0.199, 6.823, 6.038], [8.494, 9.266, 6.61], [4.538, 7.1, 5.56], [6.724, 8.22, 5.039], [3.47, 1.122, 10.0], [1.995, 3.476, 12.965], [7.877, 6.436, 6.673], [0.592, 8.653, 8.604], [1.497, 5.692, 11.41], [10.077, 9.801, 9.087], [9.023, 0.427, 9.562], [7.282, 10.327, 11.693], [5.0, 3.449, 18.696], [7.638, 0.006, 8.848], [4.089, 8.597, 12.859], [2.73, 7.722, 12.399], [3.407, 5.007, 6.54], [8.854, 4.558, 8.468], [8.605, 8.675, 17.497], [5.357, 8.448, 5.977], [4.415, 9.368, 14.276], [4.016, 9.436, 6.319], [4.797, 3.039, 10.855], [8.147, 7.855, 5.828], [7.968, 3.675, 6.209], [6.979, 1.038, 6.501], [7.304, 10.127, 7.322], [1.278, 4.124, 11.597], [5.174, 6.169, 9.778], [3.642, 6.519, 10.18], [4.506, 4.257, 7.455], [0.11, 7.644, 7.44], [5.345, 5.358, 8.369], [3.916, 3.712, 17.447], [3.329, 9.028, 7.768], [9.567, 7.525, 5.06], [6.842, 2.643, 6.837], [7.598, 3.393, 10.748], [6.906, 0.329, 13.159], [3.904, 9.76, 11.745], [6.909, 3.239, 14.466], [6.249, 7.337, 9.927], [1.297, 0.646, 15.741], [5.818, 5.27, 11.069], [2.288, 7.043, 10.961], [6.529, 1.854, 15.25], [2.062, 3.291, 10.465], [10.315, 3.562, 24.959], [10.016, 9.086, 19.159], [0.749, 8.221, 17.453], [10.313, 10.252, 23.434], [5.064, 9.134, 23.147], [6.799, 5.656, 21.308], [4.962, 6.275, 20.771], [5.063, 6.412, 22.948], [5.064, 3.882, 23.138], [6.812, 3.562, 24.957], [5.422, 5.062, 18.911], [8.563, 9.137, 23.141], [5.336, 1.287, 20.899], [6.813, 5.0, 23.428], [10.316, 6.368, 24.899], [10.311, 1.118, 24.911], [8.168, 8.219, 19.959], [1.562, 9.132, 23.142], [10.294, 5.217, 21.364], [6.25, 2.779, 17.98], [1.563, 7.66, 24.531], [10.211, 2.386, 21.111], [1.705, 6.308, 20.775], [8.564, 3.887, 23.145], [1.258, 2.094, 18.945], [5.331, 7.569, 12.691], [7.3, 8.507, 15.026], [6.721, 9.052, 18.718], [5.071, 1.161, 22.95], [8.563, 6.414, 22.945], [3.31, 8.808, 24.961], [6.894, 10.48, 21.414], [3.388, 5.154, 21.339], [6.667, 7.242, 17.305], [10.078, 3.808, 19.678], [1.563, 2.413, 24.536], [8.651, 6.441, 20.766], [5.063, 7.661, 24.534], [2.77, 6.418, 18.715], [8.765, 6.503, 15.909], [10.316, 4.998, 23.428], [3.314, 6.365, 24.903], [1.568, 6.409, 22.945], [10.312, 8.809, 24.958], [3.313, 10.246, 23.433], [0.271, 1.917, 17.143], [6.813, 6.368, 24.902], [6.814, 8.81, 24.96], [8.564, 1.167, 22.95], [3.578, 9.247, 19.743], [1.565, 3.88, 23.141], [9.074, 2.293, 18.735], [3.315, 3.559, 24.958], [3.314, 4.998, 23.428], [8.563, 7.664, 24.53], [5.065, 2.414, 24.532], [3.316, 1.117, 24.902], [8.447, 1.27, 20.766], [1.56, 1.16, 22.953], [10.121, 10.329, 21.028], [3.196, 7.705, 21.003], [6.814, 10.252, 23.435], [6.97, 7.051, 11.804], [1.576, 9.808, 19.59], [1.684, 5.872, 16.307], [8.564, 2.414, 24.536], [5.248, 10.444, 19.398], [8.713, 5.191, 19.289], [6.818, 1.12, 24.91], [4.212, 6.469, 16.108], [0.118, 7.442, 20.149], [1.328, 1.005, 20.674], [2.841, 3.067, 14.478], [3.314, 0.301, 21.222], [10.442, 5.029, 14.06], [0.126, 4.104, 17.455], [1.449, 4.566, 19.666], [9.904, 9.244, 14.985], [10.461, 10.464, 17.614], [7.579, 1.475, 17.386], [6.465, 10.32, 16.888], [2.801, 7.534, 16.982], [5.691, 5.532, 16.883], [2.214, 4.626, 17.862], [8.446, 3.413, 13.911], [5.367, 7.91, 19.719], [3.62, 9.089, 17.771], [10.198, 3.855, 11.82], [2.008, 8.602, 15.366], [8.308, 5.69, 12.49], [1.743, 3.114, 15.873], [9.077, 1.852, 16.172], [6.18, 10.191, 14.866], [8.026, 0.142, 19.028], [0.655, 9.523, 16.048], [6.672, 4.472, 15.55], [4.291, 2.74, 19.917], [10.308, 5.402, 15.94], [3.999, 4.238, 14.692]]}, "structure_after_r2SCAN": {"cell_angstrom": [10.5, 10.5, 30.0], "elements": "O O O O O O Si Si O Si Si O Si Si O O O Si O O O O O Si O Si O O O O O O Si O O Si Si Si O Si O O O O Si O O O Si O O Si Si Si O Si O O O Si O Si O O O Si O O O Si O O O Hf O Hf O O Hf O O O O O Hf Hf O O O O O O Hf O Hf O O O O Hf O O O O O O Hf Hf Hf Hf O O Hf O O O Hf Hf O O O Hf O O O Hf Hf Hf O Hf O O O Hf Hf O O Hf O O O O O Hf Tc O O O O O O Sn O Sn Sn Sn O O O O O O O O Sn O Tc O O Sn O", "tags": "010010110101110000001111100001100101110110010101000011100010001111111111211221122212122212112112111122211112121122222122212122222121121112112111111111111111111111111111111", "positions_angstrom": [[6.141, 8.973, 7.334], [1.219, 7.824, 9.917], [9.391, 1.949, 9.094], [10.166, 5.298, 6.288], [7.548, 8.927, 11.703], [6.963, 2.756, 8.446], [8.287, 3.202, 9.26], [7.784, 8.016, 16.078], [1.742, 6.793, 5.516], [4.416, 10.438, 10.333], [8.683, 5.002, 6.894], [8.598, 0.605, 11.105], [9.191, 4.636, 12.877], [6.056, 3.754, 11.375], [5.403, 3.307, 6.489], [3.148, 7.397, 7.693], [1.824, 9.548, 8.017], [3.17, 6.574, 6.288], [3.683, 3.306, 8.466], [4.172, 9.455, 9.083], [6.767, 2.719, 20.476], [5.971, 3.57, 12.963], [5.945, 0.385, 10.595], [3.421, 2.724, 9.926], [3.726, 1.831, 14.296], [0.199, 6.823, 6.038], [8.494, 9.266, 6.61], [4.538, 7.1, 5.56], [6.724, 8.22, 5.039], [3.375, 1.133, 9.986], [1.791, 3.31, 12.86], [7.877, 6.436, 6.673], [0.592, 8.653, 8.604], [1.5, 5.672, 11.439], [10.077, 9.801, 9.087], [9.022, 0.429, 9.56], [7.173, 10.483, 11.623], [4.916, 3.686, 18.407], [7.638, 0.006, 8.848], [4.009, 8.61, 12.826], [2.642, 7.792, 12.332], [3.407, 5.007, 6.54], [8.854, 4.558, 8.468], [8.487, 8.888, 17.225], [5.357, 8.448, 5.977], [4.273, 9.452, 14.211], [4.016, 9.436, 6.319], [4.684, 3.097, 10.854], [8.147, 7.855, 5.828], [7.968, 3.675, 6.209], [6.979, 1.038, 6.501], [7.304, 10.127, 7.322], [1.178, 4.117, 11.511], [5.123, 6.208, 9.746], [3.583, 6.508, 10.149], [4.506, 4.257, 7.455], [0.11, 7.644, 7.44], [5.345, 5.358, 8.369], [3.889, 4.014, 17.107], [3.329, 9.028, 7.768], [9.567, 7.525, 5.06], [6.842, 2.643, 6.837], [7.529, 3.409, 10.722], [6.737, 0.565, 13.043], [3.973, 9.762, 11.696], [6.821, 3.432, 14.352], [6.144, 7.423, 9.905], [1.17, 0.895, 15.36], [5.78, 5.323, 11.011], [2.244, 7.031, 10.94], [6.433, 2.065, 15.143], [1.969, 3.312, 10.372], [10.148, 3.792, 24.629], [9.898, 9.299, 18.849], [0.62, 8.413, 17.082], [10.147, 10.482, 23.104], [4.897, 9.364, 22.816], [6.638, 5.897, 20.973], [4.793, 6.518, 20.456], [4.896, 6.642, 22.617], [4.898, 4.112, 22.807], [6.645, 3.793, 24.626], [5.324, 5.296, 18.638], [8.397, 9.367, 22.811], [5.17, 1.527, 20.575], [6.647, 5.231, 23.097], [10.149, 6.598, 24.569], [10.145, 1.349, 24.58], [8.041, 8.457, 19.69], [1.396, 9.362, 22.812], [10.126, 5.448, 21.03], [6.16, 2.974, 17.753], [1.396, 7.89, 24.2], [10.065, 2.626, 20.798], [1.548, 6.536, 20.468], [8.398, 4.117, 22.815], [1.137, 2.326, 18.633], [5.204, 7.526, 12.72], [7.16, 8.703, 14.768], [6.59, 9.283, 18.484], [4.904, 1.391, 22.62], [8.397, 6.644, 22.614], [3.144, 9.038, 24.631], [6.719, 10.694, 21.06], [3.229, 5.388, 21.002], [6.554, 7.451, 17.05], [9.928, 4.049, 19.358], [1.397, 2.643, 24.205], [8.482, 6.655, 20.44], [4.896, 7.891, 24.203], [2.71, 6.596, 18.386], [8.656, 6.757, 15.561], [10.149, 5.229, 23.097], [3.147, 6.595, 24.573], [1.401, 6.639, 22.615], [10.145, 9.039, 24.628], [3.147, 10.476, 23.102], [0.147, 2.116, 16.851], [6.646, 6.599, 24.572], [6.647, 9.04, 24.629], [8.398, 1.397, 22.62], [3.41, 9.492, 19.405], [1.399, 4.11, 22.811], [8.958, 2.509, 18.418], [3.148, 3.79, 24.628], [3.148, 5.228, 23.098], [8.396, 7.894, 24.199], [4.898, 2.645, 24.202], [3.149, 1.348, 24.572], [8.297, 1.497, 20.463], [1.393, 1.39, 22.622], [9.965, 10.559, 20.71], [3.009, 7.952, 20.662], [6.647, 10.482, 23.104], [6.858, 7.154, 11.784], [1.407, 10.052, 19.285], [1.599, 6.043, 16.013], [8.397, 2.644, 24.206], [5.079, 10.681, 19.075], [8.568, 5.428, 18.939], [6.651, 1.35, 24.58], [4.122, 6.771, 15.75], [-0.018, 7.631, 19.753], [1.172, 1.244, 20.372], [2.794, 3.213, 14.326], [3.155, 0.536, 20.89], [10.386, 5.128, 13.88], [-0.009, 4.316, 17.157], [1.3, 4.802, 19.347], [9.747, 9.536, 14.706], [10.364, 10.643, 17.254], [7.465, 1.684, 17.106], [6.32, 10.507, 16.676], [2.656, 7.729, 16.668], [5.516, 5.79, 16.623], [2.121, 4.797, 17.581], [8.341, 3.581, 13.763], [5.185, 8.149, 19.392], [3.385, 9.343, 17.424], [10.082, 3.923, 11.657], [1.814, 8.732, 14.985], [8.278, 5.831, 12.323], [1.754, 3.294, 15.756], [8.97, 2.028, 15.888], [6.008, 10.359, 14.71], [7.912, 0.37, 18.723], [0.574, 9.762, 15.683], [6.549, 4.713, 15.35], [4.123, 2.983, 19.578], [10.196, 5.672, 15.72], [3.79, 4.537, 14.312]]}, "run_times": ["melt and quench of 2 cells with the learned potential PET-MAD, 64 runs (171 atoms): 4,347 to 7,940 s each on 4 vCPUs (AMD EPYC).", "r²SCAN relaxation, 126 runs (171 atoms): 133 to 1,594 s each on 16 vCPUs (AMD EPYC, Intel Xeon).", "HSE06 single point, 4 runs (171 atoms): 742 to 1,314 s each on 16 vCPUs (AMD EPYC)."]}